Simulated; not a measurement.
{"formula": "SrCu2GeS4", "space_group": "Pmn2_1", "property": "orbital make-up of the electronic states", "method": {"name": "r²SCAN, with Löwdin's projections of the states", "program": "our DFT code", "known_error": "In our tests on 61 crystals, our DFT code and VASP agreed within 0.05 eV on a centre and 1 point on a share nine times in ten, but another choice of orbitals often changes a share by 10 to 60% of itself, and typically moves a centre by 0.1 eV, or by 0.3 for an early metal's d and 0.7 for a metal's p."}, "notes": ["Our DFT code projects the states on free atoms' orbitals, made orthogonal by Löwdin's method, and our own script averages over energy, so counts and shares are approximate.", "A shell's centre is the mean energy of the middle 80% of its filled states, over all its element's atoms, and its marks are the means around their 10% and 90% points. Its count includes its share of the bonds, so a formally empty shell has one too.", "Energies are from the valence-band top, and states are counted down to −12 eV, or −17 for Ge 4s, Ge 4p and S 3p. A shell may have gaps between its marks, so its centre is a mean and needn't be a level. Weight in a distant band can pull a mark far out, and the centre too.", "The shares of the highest filled and the lowest empty state are means over any states that are degenerate with them. Those within 0.3 eV can differ, since a flatter band nearby can outweigh that state.", "The empty d shell of Sr is projected on for the shares, and not for the counts.", "The d shell of Sr is wide enough to take in part of the neighbours' states, so its weight in the filled states can be too high.", "The remaining notes are on the crystal's structure and ground state.", "r²SCAN puts Cu's and Ag's filled d levels too high, so such a compound's gap is typically 0.6 to 1.1 eV too narrow, and can close."], "caution": "Some of these results are doubtful; see the notes after them.", "values": {"filled_shells": {"Cu 3d": {"electrons_per_atom": 9.8, "centre_eV": -1.77, "lower_mark_eV": -3.7, "upper_mark_eV": -0.7}, "Ge 4s": {"electrons_per_atom": 1.2, "centre_eV": -10.9, "lower_mark_eV": -15.0, "upper_mark_eV": -6.2}, "Ge 4p": {"electrons_per_atom": 2.2, "centre_eV": null, "lower_mark_eV": null, "upper_mark_eV": -2.6}, "S 3p": {"electrons_per_atom": 4.9, "centre_eV": -3.69, "lower_mark_eV": -6.1, "upper_mark_eV": -0.9}}, "shares_within_0.3_eV_of_the_valence_band_top_percent": {"Cu 3d": 51, "S 3p": 44, "Sr 4d": 1, "Ge 4p": 1, "the rest": 4}, "shares_within_0.3_eV_of_the_conduction_band_bottom_percent": {"S 3p": 24, "Ge 4s": 18, "Sr 4d": 6, "Cu 3d": 3, "Ge 4p": 1, "the rest": 47}, "shares_of_the_highest_filled_state_percent": {"S 3p": 50, "Cu 3d": 47, "Sr 4d": 1, "the rest": 3}, "shares_of_the_lowest_empty_state_percent": {"Ge 4s": 13, "S 3p": 11, "Sr 4d": 1, "the rest": 74}}, "structure": {"cell": {"a": 8.662, "b": 6.229, "c": 6.295}, "sites": [["Sr", "2a", 0, 0.246, 0], ["Cu", "4b", 0.2502, 0.6912, 0.0043], ["Ge", "2a", 0, 0.8006, 0.4914], ["S", "2a", 0, 0.1542, 0.54], ["S", "2a", 0, 0.7625, 0.137], ["S", "4b", 0.1993, 0.6431, 0.6486]], "relaxed_in": "r²SCAN", "starting_structure": "a calculated one from the Alexandria database"}, "ground_state": {"method": "r²SCAN", "program": "our DFT code", "energy_above_hull_meV_per_atom": 53, "magnetic_order": "none"}, "notes_on_the_results": {"notes": ["Part of Ge 4p lies far down, among the s bands, which pull its lower mark down to −13.6 eV, and can pull its centre too, which comes out at −7.25 eV, so neither is given as a value.", "The rest of the states lies in shells that aren't named, such as most elements' outer s, or in no orbital, as between the atoms. At the conduction-band bottom it is so large that the named shells are a poor description. Most metals' empty p shells aren't projected on, so their neighbours' counts and shares take in part of that weight.", "The remaining notes are on the crystal's structure and ground state.", "The crystal lies 53 meV per atom above another structure of this formula, one from the Materials Project in space group P3_221."]}, "run_times": {"this_property": ["Our DFT code, r²SCAN single point with density of states, 2 runs (16 atoms, 48 k-points, 567-point k-mesh for the density of states): 48 to 49 s each on 16 vCPUs (AMD EPYC).", "Of these, the runs added for the analysis of the shells (methods run: r²SCAN) used 13 vCPU-minutes.", "Of these, the runs added for the analysis of the band edges (methods run: r²SCAN) used 13 vCPU-minutes.", "A calculation may also rest on runs that weren't added for it."]}}